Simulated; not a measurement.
{"formula": "Tl2SeS2", "space_group": "Cmc2_1", "property": "electric field gradients and quadrupole couplings", "method": {"name": "r²SCAN+rVV10", "program": "dft", "known_error": "In our tests on 74 crystals, 83 quadrupole couplings of various elements lay typically 10% from the measured ones, and within 25% four times in five, though small ones can be far off."}, "notes": ["The gradients are for atoms at rest. Vzz is the tensor's principal value of largest size. A coupling is the size of eQVzz/h, for the isotope's tabulated quadrupole moment Q (Stone, IAEA, INDC(NDS)-0833, 2021). A site's number counts its element's sites in the structure's order.", "Spin–orbit coupling is left out, which can move the gradients at and beside Tl. In our tests it moved some heavy elements' by next to nothing, and Bi's in Bi₂Se₃ by over half.", "We haven't compared a gradient at Tl1 and Tl2 with measurement, so the known error doesn't cover it.", "The remaining notes are on the crystal's structure and ground state.", "Without spin–orbit coupling, a narrow gap in r²SCAN+rVV10 of a compound of Sb, Te, Hg or Tl can be too wide as well as too narrow."], "values": {"sites": {"Tl1": {"Vzz_1e21_V_per_m2": -11.5, "asymmetry": 0.73}, "Tl2": {"Vzz_1e21_V_per_m2": -7.26, "asymmetry": 0.06}, "Se": {"Vzz_1e21_V_per_m2": -60.4, "asymmetry": 0.33}, "S": {"Vzz_1e21_V_per_m2": 22.1, "asymmetry": 0.09, "Vzz_axis": "towards a neighbouring Se", "isotope": "33S", "quadrupole_coupling_size_MHz": 37.1, "highest_NQR_line_MHz": 18.6}}}, "structure": {"cell": {"a": 7.117, "b": 10.297, "c": 7.334}, "sites": [["Tl", "4a", 0, 0.072, 0], ["Tl", "4a", 0, 0.4021, 0.1883], ["Se", "4a", 0, 0.278, 0.6314], ["S", "8b", 0.2428, 0.3291, 0.8121]], "relaxed_in": "r²SCAN+rVV10", "starting_structure": "a calculated one, made by putting other elements into a structure from the Materials Project or the Crystallography Open Database and relaxing it with the learned potential PET-OMat"}, "ground_state": {"method": "r²SCAN+rVV10", "program": "dft", "energy_above_hull_meV_per_atom": 29, "magnetic_order": "none"}, "notes_on_the_results": {"notes": ["Among the atoms of S, Vzz lies along 4 different directions.", "By Löwdin's projections, S's p orbital along the axis of Vzz holds 1.11 electrons, and the two across it 1.67 each on average. These counts move charge from anions to cations, so they compare only between sites with like neighbours, and to about 0.03 electron. In our tests such counts followed large changes of a gradient, but not always those of about 10%."]}, "run_times": {"this_property": ["r²SCAN+rVV10 single point with electric field gradients (10 atoms, 144 k-points): 20 s on 4 vCPUs (AMD EPYC).", "r²SCAN+rVV10 single point (10 atoms, 144 k-points): 41 s on 4 vCPUs (Intel Xeon).", "Together these used 4.1 vCPU-minutes."]}}